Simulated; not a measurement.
{"material": "Al0.75Sc0.25N with Ca on 12.5% of the cation sites and compensating vacancies on 4.17% of the N sites, stress-free", "series": ["Wurtzites with 6 Ca on cation sites and 2 anion vacancies, in a cell of 48 formula units, stress-free: the host changes", "Al0.75Sc0.25N with 6 X on cation sites and 2 anion vacancies, in a cell of 48 formula units, stress-free: the element X changes", "Al0.75Sc0.25N with 3n Ca on cation sites and n anion vacancies, in a cell of 48 formula units, stress-free: the number n changes"], "method": "Plane-wave PAW DFT in our DFT code, with static nuclei, in a neutral periodic cell of 48 formula units, Al30Sc12Ca6N46. Structures were searched with the learned potential PET-MAD, which also proposed the steps, and relaxed on r²SCAN+rVV10's forces at the k-point (¼, ¼, ¼). Values in r²SCAN, PBEsol and LDA are each relaxed again in that functional, on its own lattice, and HSE06's are single points on the r²SCAN+rVV10 structures. Energies, gaps and charges are taken on four k-points that include Γ, after a search for lower electronic states, which also tries spin in the main method, and in the others if the gap is narrow. A gap is between the last filled and the first empty level there, a defect's included. The smooth cutoff is centred at 570 eV, or 510 eV in HSE06. The cell's size and c/a are free, and it keeps its hexagonal shape. The cations are in one fixed quasi-random arrangement. Coordinations are Hoppe's effective ones, with their weighted bond lengths. The dopants' and vacancies' sites aren't searched again in the reversed state, so it can differ in energy. Uniform reversal is a climbing elastic band on which the columns of atoms along c are held in step. The atoms are otherwise free. A barrier is its top over the starting state. That top wasn't tested for a second unstable direction, so a lower way may lie beside it. The polarisation is half the charge that a reversal moves along c, by Berry phases. Those phases, and the images' and the reversed state's energies, are at (¼, ¼, ¼). The steepest slope is the field along c at which the band's own path would run downhill throughout. Nothing is relaxed in a field, so it only estimates the intrinsic coercive field. Real films switch by nuclei and moving walls, at lower fields. The free path holds no atoms, and its barrier depends on the cell's size. It was searched with PET-MAD, on which its way between the saddles rests. The other methods have only the saddle that is highest in the main one.", "known_errors": ["The checks against measurements give mean differences, for r²SCAN+rVV10 unless another method is named. Our marks were set beforehand. A value's is in brackets, and changes between compositions or stresses have to be within 50% of their size, with 80% going the right way.", "The polarisation, against the remanent one of AlScN, AlBN, AlYN, AlGdN, GaScN and ZnMgO films: 7% off on 15 values (mark 10%); the changes are 37% off; 6 of 6 go the right way. This met our marks.", "The steepest slope of a uniform reversal's energy against its polarisation, in stress-free cells, against alloy films' coercive fields: 4.0 times as large on 9 values (mark 50%). This missed our marks. In clamped AlScN it's 6 times. Films switch by nuclei and moving walls.", "That slope's relative changes, against those of coercive fields: the changes are 39% off; 12 of 14 go the right way. This met our marks.", "Barriers have no measured values. Other dopants weren't checked, nor the effects of vacancies.", "VASP's r²SCAN+rVV10 differs by 1% on 6 barriers (of 228 meV per formula unit on average).", "In undoped crystals, on 24 barriers (of 409 meV per formula unit on average), the differences from the RPA are 3% for r²SCAN+rVV10, 4% for r²SCAN, 8% for PBEsol, 4% for LDA and 2% for HSE06.", "The free path is searched twice, the second time harder, and the lower sound one is kept. ", "Our DFT code warns that the Berry phases' mesh is coarse, but 2×2×4 k-points changed 7 polarisations by 0.2% at most.", "Another quasi-random arrangement of the dopants changed 12 uniform barriers by 4% on average, and 19 meV per formula unit at most."], "doubts": ["Some of these results are doubtful; see the notes after them."], "starting_state": {"r²SCAN+rVV10": {"a_A": 3.324, "c_A": 4.943, "c_over_a": 1.487, "mean_u": 0.42, "least_and_most_buckling_of_a_column_A": [-0.24, 0.61], "volume_per_cation_site_A3": 23.66, "by_element": {"Al": {"coordination": 3.8, "bond_A": 1.9, "bader_charge_e": 2.48}, "Ca": {"coordination": 3.5, "bond_A": 2.289, "bader_charge_e": 1.42}, "Sc": {"coordination": 4.0, "bond_A": 2.104, "bader_charge_e": 1.88}, "N": {"coordination": 3.5, "bond_A": 1.946, "bader_charge_e": -2.29}}}, "gap_eV": {"r²SCAN+rVV10": 1.54, "HSE06": 2.23}}, "uniform_reversal": {"by the layered hexagonal structure": {"motion": "Each buckled layer flattens, and buckles the other way.", "barrier_meV_per_formula_unit": {"r²SCAN+rVV10": 88.0, "HSE06": 87.8}, "polarisation_uC_per_cm2": {"r²SCAN+rVV10": 86.3}, "steepest_slope_as_a_field_there_and_back_MV_per_cm": {"r²SCAN+rVV10": [15.4, 11.9]}, "reversed_state's_energy_meV_per_formula_unit": {"r²SCAN+rVV10": 21.4}, "r²SCAN+rVV10": {"anions'_mean_travel_against_the_cations_A": 0.868, "effective_charge_of_an_anion_over_that_travel_e": -3.06, "images": {"charge_switched_uC_per_cm2": [0.0, 4.2, 10.8, 20.2, 33.7, 52.9, 78.4, 104.2, 124.6, 142.4, 156.3, 165.9, 172.5], "energy_meV_per_formula_unit": [0.0, 4.0, 17.1, 38.4, 63.1, 81.7, 86.1, 87.4, 82.3, 64.9, 42.2, 26.5, 21.4], "largest_force_left_eV_per_A": 0.05}}, "top": {"r²SCAN+rVV10": {"a_A": 3.466, "c_A": 4.384, "c_over_a": 1.265, "mean_u": 0.5222, "least_and_most_buckling_of_a_column_A": [-0.23, -0.04], "volume_per_cation_site_A3": 22.81, "by_element": {"Al": {"coordination": 4.1, "bond_A": 1.949, "bader_charge_e": 2.49}, "Ca": {"coordination": 4.0, "bond_A": 2.276, "bader_charge_e": 1.39}, "Sc": {"coordination": 4.7, "bond_A": 2.122, "bader_charge_e": 1.88}, "N": {"coordination": 4.0, "bond_A": 1.996, "bader_charge_e": -2.3}}}, "gap_eV": {"r²SCAN+rVV10": 0.67, "HSE06": 1.28}}}}, "lowest_free_path_found": {"search": "PET-MAD relaxed 10 paths, towards 1 reversed state. The one that was kept, by its r²SCAN+rVV10 top, began as the route by the layered hexagonal structure, taken by single columns. It has 17 high summits in PET-MAD, of which r²SCAN+rVV10 refined 2.", "barrier_meV_per_formula_unit": {"r²SCAN+rVV10": 59.2, "HSE06": 58.5}, "r²SCAN+rVV10": {"barrier_eV_per_cell": 2.84, "barrier_over_the_lowest_uniform_one": 0.67, "columns_at_the_top": {"under a fifth of the way": 9, "on their way": 4, "over four fifths of the way": 11}}, "top": {"r²SCAN+rVV10": {"a_A": 3.358, "c_A": 4.835, "c_over_a": 1.44, "mean_u": 0.5087, "least_and_most_buckling_of_a_column_A": [-0.56, 0.55], "volume_per_cation_site_A3": 23.61, "by_element": {"Al": {"coordination": 3.8, "bond_A": 1.9, "bader_charge_e": 2.48}, "Ca": {"coordination": 3.4, "bond_A": 2.282, "bader_charge_e": 1.42}, "Sc": {"coordination": 4.1, "bond_A": 2.108, "bader_charge_e": 1.88}, "N": {"coordination": 3.5, "bond_A": 1.947, "bader_charge_e": -2.29}}}, "gap_eV": {"r²SCAN+rVV10": 1.1, "HSE06": 1.72}}}, "changes": {"from": "AlN with Sc on 25% of the cation sites, stress-free", "the barrier to uniform reversal by the layered hexagonal structure, in meV per formula unit": {"r²SCAN+rVV10": -29.4, "HSE06": -27.5, "methods_agree_on_the_sign": "yes among these, but the wurtzite phase isn't kept in r²SCAN, PBEsol and LDA"}, "the barrier on the lowest free path found, in meV per formula unit": {"r²SCAN+rVV10": -16.0, "HSE06": -13.8, "methods_agree_on_the_sign": "yes among these, but the wurtzite phase isn't kept in r²SCAN, PBEsol and LDA"}, "the polarisation that reverses by the layered hexagonal structure, in μC/cm²": {"r²SCAN+rVV10": -30.6}}, "r²SCAN+rVV10_structure_at_the_top_by_the_layered_hexagonal_structure": {"cell_A": [[10.399, 0.0, 0.0], [0.0, 12.008, 0.0], [0.0, 0.0, 8.767]], "fractional_positions": {"Al": "0.9966 0.0006 0.9757; 0.1568 0.2416 0.9698; 0.9974 0.1574 0.2277; 0.1811 0.4007 0.1960; 0.9914 0.0011 0.4701; 0.9960 0.1564 0.7156; 0.0057 0.4824 0.0189; 0.1592 0.9234 0.2302; 0.9592 0.4880 0.4400; 0.1861 0.7670 0.4759; 0.9927 0.6831 0.7438; 0.1563 0.9226 0.7190; 0.3311 0.1669 0.2212; 0.4965 0.4094 0.2240; 0.5069 0.2444 0.4683; 0.3321 0.5002 0.9689; 0.5037 0.7582 0.9694; 0.4995 0.9221 0.2240; 0.5067 0.7603 0.4759; 0.5031 0.9204 0.7219; 0.8438 0.2335 0.9617; 0.6676 0.1584 0.2304; 0.6672 0.0007 0.4712; 0.8282 0.2303 0.4822; 0.6684 0.1578 0.7181; 0.8169 0.7662 0.9725; 0.8331 0.9232 0.2289; 0.6586 0.5002 0.4742; 0.6643 0.6752 0.7198; 0.8328 0.9247 0.7175", "Ca": "0.1577 0.2611 0.4742; 0.1345 0.4412 0.7368; 0.0012 0.6619 0.2246; 0.8392 0.4145 0.7217; 0.6746 0.5053 0.9730; 0.8440 0.7495 0.4778", "Sc": "0.1618 0.7520 0.9731; 0.3249 0.9972 0.9773; 0.5032 0.2465 0.9827; 0.3351 0.0004 0.4741; 0.3304 0.1695 0.7246; 0.5045 0.4131 0.7279; 0.3382 0.6714 0.2256; 0.3554 0.5103 0.4803; 0.3386 0.6786 0.7261; 0.6696 0.9994 0.9776; 0.8203 0.3859 0.2205; 0.6618 0.6740 0.2256", "N": "0.9985 0.9985 0.2347; 0.1657 0.2456 0.2141; 0.9875 0.1553 0.4782; 0.9980 0.9986 0.7337; 0.1449 0.2481 0.7431; 0.0000 0.1577 0.9885; 0.1686 0.4197 0.9880; 0.0218 0.4686 0.2551; 0.1730 0.7657 0.2493; 0.0085 0.5961 0.5638; 0.1502 0.9187 0.4825; 0.1529 0.7627 0.7237; 0.0005 0.6311 0.9498; 0.1495 0.9188 0.9877; 0.3292 0.0024 0.2310; 0.5022 0.2448 0.2364; 0.3471 0.1708 0.4794; 0.5077 0.4053 0.4783; 0.3284 0.9889 0.7289; 0.5150 0.2403 0.7333; 0.3223 0.1704 0.9851; 0.4800 0.4173 0.9896; 0.3271 0.4848 0.2428; 0.4972 0.7670 0.2356; 0.3411 0.6857 0.4839; 0.5114 0.9173 0.4828; 0.3307 0.5039 0.7193; 0.5108 0.7636 0.7314; 0.3414 0.6642 0.9804; 0.4957 0.9124 0.9851; 0.6631 0.9989 0.2373; 0.8316 0.2219 0.2416; 0.6626 0.1610 0.4793; 0.8256 0.3972 0.4752; 0.6649 0.9986 0.7284; 0.8323 0.2233 0.7265; 0.6816 0.1699 0.9905; 0.8679 0.3922 0.9918; 0.6551 0.4924 0.2482; 0.8294 0.7661 0.2174; 0.6492 0.6635 0.4855; 0.8302 0.9348 0.4842; 0.6611 0.5164 0.7142; 0.8343 0.7610 0.7502; 0.6621 0.6901 0.9767; 0.8433 0.9205 0.9842"}}, "notes_on_the_results": {"doubts": ["In r²SCAN, the wurtzite phase had 2 of its 24 columns turn over. It ended with a mean buckling of 0.4 Å, 1 column flat, and its atoms 0.23 Å rms sideways from their sites.", "In PBEsol, the wurtzite phase had 2 of its 24 columns turn over. It ended with a mean buckling of 0.39 Å, 1 column flat, and its atoms 0.23 Å rms sideways from their sites.", "In LDA, the wurtzite phase had 2 of its 24 columns turn over. It ended with a mean buckling of 0.38 Å, 1 column flat, and its atoms 0.23 Å rms sideways from their sites.", "On the route by the layered hexagonal structure, in r²SCAN+rVV10, an atom ends on another site than its own, as when it fills a vacancy. That hop is part of the route's energies and of the charge that it moves."]}, "run_times": ["one route's r²SCAN+rVV10 relaxations and elastic bands in our DFT code, with starts and steps from PET-MAD (94 atoms): 1,911 s on 8 vCPUs (Intel Xeon).", "a search for paths with PET-MAD, and its r²SCAN+rVV10 saddles in our DFT code, 2 runs (94 atoms): 2,825 to 7,726 s each on 16 vCPUs (Intel Xeon).", "r²SCAN+rVV10 single points in our DFT code, with a search for lower electronic states and Bader charges (94 atoms): 2,149 s on 8 vCPUs (Intel Xeon).", "the phases, bands and saddle relaxed again in r²SCAN, in our DFT code, with steps from PET-MAD (94 atoms): 215 s on 8 vCPUs (Intel Xeon).", "r²SCAN single points in our DFT code, with a search for lower electronic states (94 atoms): 449 s on 8 vCPUs (Intel Xeon).", "the phases, bands and saddle relaxed again in PBEsol, in our DFT code, with steps from PET-MAD (94 atoms): 150 s on 8 vCPUs (Intel Xeon).", "PBEsol single points in our DFT code, with a search for lower electronic states (94 atoms): 296 s on 8 vCPUs (Intel Xeon).", "the phases, bands and saddle relaxed again in LDA, in our DFT code, with steps from PET-MAD (94 atoms): 182 s on 8 vCPUs (Intel Xeon).", "LDA single points in our DFT code, with a search for lower electronic states (94 atoms): 454 s on 8 vCPUs (Intel Xeon).", "HSE06 single points in our DFT code, with a search for lower electronic states (94 atoms): 97 s on one H100.", "r²SCAN+rVV10 single points in our DFT code, with a search for lower electronic states and Berry phases (94 atoms): 522 s on 8 vCPUs (Intel Xeon)."]}